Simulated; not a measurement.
{"material": "amorphous SiO₂/largely crystalline HfO₂ with an oxide layer of 50% In and 50% Zr", "family": "dipole layers between amorphous silica and largely crystalline hafnia", "design": {"dopant": "Zr", "codopant": "In", "share": 50}, "added_cations_1e14_per_cm2": {"In": 3.63, "Zr": 3.63}, "method": "Learned potentials made this structure. NEP89 quenched the two films, and PET-MAD relaxed them, and then, with every mass set to 25 u, melted the middle of the stack at 5000 K, held it at 3200 K for 4.5 ps, cooled it to 1400 K in 9 ps and then to 100 K, and relaxed it. r²SCAN at 500 eV (PAW, Γ point, dipole correction) then relaxed it for up to 12 steps, towards 0.12 eV/Å. Atoms tagged 0 stayed where the potentials put them, and those tagged 2 moved as one body. The undoped stacks' and crystalline oxides' values were calculated beforehand in the DFT code, with the same PAW files. A threshold shift is the vacuum step of a blank, which is the same stack with a layer of HfO₂, less this stack's.", "check_against_measurements": "This method missed its check: for six elements, differences between mean shifts were 0.32 V off, where 0.25 was allowed and predicting no change gives 0.44. That supports a large change's direction, and not its size. The other quantities are unchecked. No measured shift was compared for In. No measured shift was compared for Zr.", "limits": "There is no silicon channel, gate metal or fixed charge, and the layer was put at the interface by hand. The potentials have no explicit long-range electrostatics. PET-MAD's energies favour large dipoles more than r²SCAN's do, so it probably exaggerates differences between layers. The slab's free faces can set its gap. The melt's height is fixed by an assumed volume for each oxide, which the added thickness mostly repeats.", "note": "This is one small glass. Its step scatters from glass to glass by 0.6 to 1.2 V, depending on the layer, so only the mean of many is a prediction. A state's shares are as the DFT code divides it among the atoms, and another division would give other shares.", "zero_of_the_shifts": "The blank only adds HfO₂ to HfO₂, which should shift nothing, yet its vacuum step lies 0.26 ± 0.05 V from that of the stack with no layer, for an unknown cause. So the zero of these shifts is unsure by about that much, and those from the blank were mostly more negative than the measured ones. This layer's mean shift is negative from the blank and positive from the stack with no layer, so the calculation doesn't show which way it moves a threshold.", "threshold_shift_of_all_cells_V": {"mean": -0.121, "standard_error": 0.066, "cells": 128, "mean_from_the_stack_with_no_layer": 0.144}, "r2SCAN": {"vacuum_step_hafnia_less_silica_eV": -2.666, "slab_gap_eV": 3.178, "highest_filled_state_shares": {"O": 0.95, "Si": 0.03, "Hf": 0.0, "Zr": 0.01, "In": 0.0}, "lowest_empty_state_shares": {"O": 0.51, "Si": 0.01, "Hf": 0.04, "Zr": 0.03, "In": 0.41}, "threshold_shift_V": 0.844, "largest_force_left_eV_per_angstrom": 0.119, "dopants": {"In": {"effective_coordination_number": 4.53, "oxygen_bond_angstrom": 2.107, "share_of_its_oxygens_on_Si": 0.25, "share_of_its_oxygens_on_Hf": 0.69}, "Zr": {"effective_coordination_number": 4.89, "oxygen_bond_angstrom": 2.059, "share_of_its_oxygens_on_Si": 0.45, "share_of_its_oxygens_on_Hf": 0.45}}, "Si_O_Si_bridges": 42, "oxygens_on_one_Si": 14, "O_O_bonds": 0}, "structure_from_the_learned_potentials": {"cell_angstrom": [10.5, 10.5, 29.0], "elements": "O O Si O O O O O O Si Si Si Si O O Si O Si O O O Si Si O O Si O O Si O O O O Si O Si Si O O Si O O O O O O O O Si O O O Si O O O O Si Si Si Si O Si Si O O O O O Si O O Hf O O Hf O Hf Hf O O O Hf Hf O O Hf O Hf O Hf O O O Hf O Hf O O O O O Hf O O O O O O O O O O O O O O O O Hf O O Hf Hf O O O Hf O O Hf Hf O O O Hf O O Hf Hf O Hf Hf Hf O O O O O Zr In O Zr O O Zr O Zr O In O O O In O In", "tags": "1100100101001000111011101110101010011110011010010110010101100001001110102121212121212111222222121111122122221112111121111112112222112222122121221111111111111111111111", "positions_angstrom": [[8.12, 1.504, 11.566], [4.328, 8.434, 9.843], [0.344, 5.976, 6.126], [9.718, 9.804, 5.315], [1.895, 0.716, 14.617], [4.152, 6.838, 7.813], [7.251, 0.693, 5.199], [8.926, 4.197, 11.045], [0.529, 8.757, 7.433], [7.232, 0.173, 11.242], [0.458, 9.596, 8.805], [3.5, 6.407, 6.386], [9.115, 1.833, 14.794], [6.832, 5.11, 6.676], [0.654, 3.058, 7.858], [5.507, 4.121, 6.545], [6.932, 10.436, 9.663], [9.279, 8.459, 11.183], [7.784, 5.549, 9.045], [6.113, 8.684, 7.819], [1.068, 2.256, 10.612], [5.326, 3.494, 9.634], [8.166, 5.61, 10.633], [4.323, 5.068, 5.929], [10.342, 8.187, 12.381], [1.278, 8.816, 12.761], [6.614, 1.45, 16.421], [5.189, 3.599, 8.053], [0.357, 2.083, 9.162], [5.562, 2.706, 5.673], [3.852, 8.345, 16.441], [8.28, 10.356, 7.402], [5.772, 0.519, 11.92], [6.818, 10.139, 8.086], [4.544, 0.043, 5.283], [2.706, 1.846, 15.459], [3.76, 3.381, 13.499], [3.367, 0.043, 10.99], [9.764, 9.286, 9.859], [5.759, 1.071, 5.836], [3.595, 9.379, 7.433], [6.989, 5.804, 11.696], [4.534, 2.147, 10.089], [9.48, 6.137, 7.056], [5.616, 3.503, 17.586], [8.721, 3.647, 7.406], [3.735, 7.748, 5.424], [1.789, 9.062, 9.54], [0.486, 8.895, 5.799], [9.266, 2.148, 9.42], [9.04, 6.954, 10.693], [1.92, 6.02, 6.604], [4.563, 8.34, 8.237], [6.861, 3.125, 9.977], [1.916, 9.595, 5.354], [4.801, 4.779, 10.416], [0.292, 7.362, 5.23], [3.001, 9.045, 10.56], [4.403, 1.189, 11.35], [8.717, 0.44, 5.931], [3.476, 9.358, 5.805], [0.119, 4.393, 5.647], [10.071, 3.192, 6.642], [8.31, 2.766, 10.541], [9.642, 1.796, 5.929], [0.574, 0.648, 8.429], [1.282, 0.066, 17.952], [1.032, 10.359, 12.309], [3.54, 2.047, 12.49], [8.234, 5.179, 7.543], [7.994, 9.32, 11.749], [5.866, 0.78, 7.432], [6.615, 5.899, 22.274], [3.359, 3.308, 19.334], [4.866, 7.012, 21.983], [6.022, 3.158, 15.594], [6.614, 4.526, 23.746], [4.978, 4.558, 19.431], [1.368, 3.235, 23.374], [6.704, 5.768, 20.079], [3.117, 4.526, 23.745], [6.693, 0.487, 20.178], [8.367, 8.486, 23.37], [2.84, 1.61, 18.348], [1.369, 9.741, 21.788], [4.81, 0.926, 18.543], [8.268, 4.444, 19.654], [0.929, 2.533, 19.058], [3.115, 5.899, 22.272], [3.116, 9.776, 23.746], [10.116, 0.652, 22.27], [10.116, 4.529, 23.747], [3.116, 2.085, 23.801], [6.616, 7.335, 23.799], [1.417, 9.454, 19.699], [1.368, 4.49, 21.791], [2.96, 6.921, 17.981], [10.127, 5.17, 20.099], [3.276, 4.76, 12.814], [9.361, 8.277, 16.438], [6.325, 8.647, 19.336], [8.364, 4.49, 21.792], [8.367, 3.235, 23.374], [8.75, 7.815, 19.017], [10.116, 2.087, 23.798], [3.115, 7.335, 23.797], [4.866, 1.764, 21.984], [10.116, 7.338, 23.798], [4.2, 2.452, 14.956], [1.453, 5.429, 17.947], [8.402, 0.413, 14.555], [8.365, 9.74, 21.786], [8.266, 0.152, 18.016], [10.077, 0.087, 20.016], [8.633, 2.717, 18.648], [2.941, 0.45, 20.162], [8.366, 7.015, 21.983], [3.125, 5.739, 20.046], [8.404, 5.498, 17.821], [6.656, 1.813, 18.41], [10.093, 2.244, 13.577], [6.457, 5.254, 15.622], [10.05, 1.362, 18.125], [6.616, 0.65, 22.274], [4.92, 6.189, 18.11], [9.938, 1.791, 16.223], [10.116, 9.778, 23.74], [1.367, 8.485, 23.37], [4.866, 9.737, 21.789], [1.368, 1.767, 21.983], [8.197, 9.538, 19.721], [1.516, 4.394, 19.665], [4.867, 4.488, 21.789], [6.617, 2.085, 23.8], [6.617, 9.776, 23.745], [4.867, 8.483, 23.373], [10.374, 5.626, 15.796], [8.366, 1.766, 21.983], [3.116, 0.65, 22.275], [2.256, 9.434, 15.941], [1.366, 7.015, 21.982], [4.814, 9.838, 19.723], [10.115, 5.901, 22.275], [4.867, 3.234, 23.372], [2.139, 3.142, 14.249], [5.012, 7.059, 13.617], [6.588, 8.047, 16.326], [3.365, 5.779, 16.07], [2.174, 2.802, 16.713], [5.102, 5.534, 12.268], [7.88, 9.664, 16.038], [1.455, 7.902, 16.948], [10.19, 7.044, 17.651], [2.521, 8.216, 11.86], [1.696, 8.57, 14.279], [5.031, 6.877, 15.511], [3.315, 0.683, 16.538], [1.228, 1.738, 12.607], [6.509, 3.266, 19.9], [1.674, 4.669, 15.793], [5.414, 3.823, 13.496], [8.053, 3.136, 14.961], [0.821, 7.682, 19.328], [6.882, 7.017, 18.181], [3.312, 8.598, 19.187], [8.48, 5.066, 15.68]]}, "structure_after_r2SCAN": {"cell_angstrom": [10.5, 10.5, 29.0], "elements": "O O Si O O O O O O Si Si Si Si O O Si O Si O O O Si Si O O Si O O Si O O O O Si O Si Si O O Si O O O O O O O O Si O O O Si O O O O Si Si Si Si O Si Si O O O O O Si O O Hf O O Hf O Hf Hf O O O Hf Hf O O Hf O Hf O Hf O O O Hf O Hf O O O O O Hf O O O O O O O O O O O O O O O O Hf O O Hf Hf O O O Hf O O Hf Hf O O O Hf O O Hf Hf O Hf Hf Hf O O O O O Zr In O Zr O O Zr O Zr O In O O O In O In", "tags": "1100100101001000111011101110101010011110011010010110010101100001001110102121212121212111222222121111122122221112111121111112112222112222122121221111111111111111111111", "positions_angstrom": [[8.107, 1.514, 11.566], [4.324, 8.442, 9.848], [0.344, 5.976, 6.126], [9.718, 9.804, 5.315], [1.918, 0.855, 14.557], [4.152, 6.838, 7.813], [7.251, 0.693, 5.199], [8.943, 4.201, 11.053], [0.529, 8.757, 7.433], [7.229, 0.179, 11.237], [0.458, 9.596, 8.805], [3.5, 6.407, 6.386], [9.137, 2.001, 14.708], [6.832, 5.11, 6.676], [0.654, 3.058, 7.858], [5.507, 4.121, 6.545], [6.924, 10.445, 9.663], [9.277, 8.467, 11.177], [7.806, 5.561, 9.048], [6.113, 8.684, 7.819], [1.115, 2.301, 10.573], [5.344, 3.499, 9.625], [8.195, 5.611, 10.631], [4.323, 5.068, 5.929], [10.338, 8.235, 12.385], [1.266, 8.892, 12.744], [6.642, 1.63, 16.335], [5.189, 3.599, 8.053], [0.369, 2.086, 9.149], [5.562, 2.706, 5.673], [3.879, 8.529, 16.35], [8.28, 10.356, 7.402], [5.771, 0.521, 11.928], [6.818, 10.139, 8.086], [4.544, 0.043, 5.283], [2.703, 2.016, 15.388], [3.793, 3.497, 13.432], [3.367, 0.076, 10.999], [9.759, 9.286, 9.853], [5.759, 1.071, 5.836], [3.595, 9.379, 7.433], [7.008, 5.828, 11.682], [4.574, 2.142, 10.072], [9.48, 6.137, 7.056], [5.625, 3.683, 17.489], [8.721, 3.647, 7.406], [3.735, 7.748, 5.424], [1.79, 9.08, 9.549], [0.486, 8.895, 5.799], [9.283, 2.144, 9.438], [9.076, 6.947, 10.717], [1.92, 6.02, 6.604], [4.563, 8.34, 8.237], [6.882, 3.158, 9.97], [1.916, 9.595, 5.354], [4.794, 4.783, 10.398], [0.292, 7.362, 5.23], [3.004, 9.077, 10.561], [4.419, 1.213, 11.345], [8.717, 0.44, 5.931], [3.476, 9.358, 5.805], [0.119, 4.393, 5.647], [10.071, 3.192, 6.642], [8.32, 2.773, 10.543], [9.642, 1.796, 5.929], [0.574, 0.648, 8.429], [1.285, 0.246, 17.859], [1.012, 10.427, 12.277], [3.574, 2.133, 12.457], [8.234, 5.179, 7.543], [7.981, 9.317, 11.739], [5.866, 0.78, 7.432], [6.623, 6.052, 22.176], [3.366, 3.496, 19.236], [4.874, 7.166, 21.885], [6.052, 3.335, 15.491], [6.622, 4.679, 23.648], [4.991, 4.726, 19.316], [1.376, 3.388, 23.276], [6.713, 5.939, 19.985], [3.125, 4.68, 23.647], [6.709, 0.654, 20.085], [8.375, 8.639, 23.272], [2.852, 1.798, 18.266], [1.377, 9.894, 21.69], [4.825, 1.113, 18.471], [8.284, 4.623, 19.546], [0.941, 2.71, 18.98], [3.123, 6.052, 22.174], [3.124, 9.929, 23.648], [10.124, 0.806, 22.172], [10.124, 4.682, 23.649], [3.124, 2.238, 23.703], [6.624, 7.488, 23.701], [1.422, 9.623, 19.6], [1.376, 4.643, 21.692], [2.977, 7.086, 17.895], [10.131, 5.351, 20.008], [3.305, 4.904, 12.806], [9.359, 8.459, 16.375], [6.332, 8.835, 19.218], [8.372, 4.644, 21.694], [8.375, 3.388, 23.276], [8.744, 7.979, 18.938], [10.124, 2.24, 23.7], [3.123, 7.488, 23.699], [4.874, 1.917, 21.886], [10.124, 7.491, 23.7], [4.209, 2.63, 14.916], [1.455, 5.605, 17.851], [8.411, 0.587, 14.466], [8.373, 9.893, 21.688], [8.289, 0.324, 17.922], [10.083, 0.264, 19.929], [8.648, 2.886, 18.576], [2.949, 0.623, 20.073], [8.374, 7.168, 21.885], [3.133, 5.916, 19.947], [8.418, 5.66, 17.715], [6.668, 1.993, 18.319], [10.118, 2.383, 13.488], [6.472, 5.427, 15.512], [10.063, 1.538, 18.043], [6.624, 0.803, 22.176], [4.942, 6.361, 18.011], [9.955, 1.952, 16.14], [10.124, 9.932, 23.642], [1.375, 8.639, 23.272], [4.874, 9.89, 21.691], [1.376, 1.92, 21.885], [8.212, 9.714, 19.621], [1.521, 4.576, 19.561], [4.875, 4.641, 21.69], [6.625, 2.238, 23.702], [6.625, 9.93, 23.647], [4.875, 8.636, 23.275], [10.394, 5.821, 15.713], [8.374, 1.919, 21.885], [3.124, 0.803, 22.176], [2.274, 9.608, 15.884], [1.374, 7.168, 21.884], [4.823, 10.01, 19.621], [10.123, 6.054, 22.176], [4.875, 3.387, 23.274], [2.15, 3.264, 14.17], [5.064, 7.216, 13.521], [6.6, 8.216, 16.223], [3.364, 5.969, 15.987], [2.162, 2.981, 16.633], [5.094, 5.673, 12.169], [7.876, 9.844, 15.946], [1.474, 8.102, 16.923], [10.199, 7.222, 17.575], [2.516, 8.267, 11.872], [1.678, 8.691, 14.27], [5.042, 7.06, 15.411], [3.334, 0.871, 16.474], [1.257, 1.808, 12.554], [6.516, 3.444, 19.801], [1.688, 4.844, 15.67], [5.446, 3.926, 13.396], [8.097, 3.318, 14.882], [0.802, 7.857, 19.282], [6.896, 7.193, 18.078], [3.317, 8.778, 19.09], [8.498, 5.281, 15.547]]}, "run_times": ["melt and quench of 2 cells with the learned potential PET-MAD, 64 runs (166 atoms): 2,356 to 4,833 s each on 4 vCPUs (AMD EPYC, Intel Xeon).", "r²SCAN relaxation, 128 runs (166 atoms): 92 to 1,070 s each on 16 vCPUs (AMD EPYC, Intel Xeon).", "HSE06 single point, 4 runs (166 atoms): 469 to 972 s each on 16 vCPUs (AMD EPYC, Intel Xeon)."]}